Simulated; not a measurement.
{"formula": "Ge2OF5", "space_group": "C2/m", "property": "relaxed structure and formation energy", "method": {"name": "r²SCAN", "program": "dft", "known_error": "On oxides and halides in our tests, it missed measured formation enthalpies by 0.07 eV per atom and volumes by 1% on average. Its competing phases and elements may have used one too. Put on one zero, their energies agreed within 0.13 meV per atom in nine of ten, but about one magnetic run in fifty ended in another state."}, "notes": ["A learned potential took the relaxation's first steps, and DFT finished it. No distortion of lower symmetry was looked for, except any that an order of spins or orbitals brings, so the crystal may be unstable against one.", "The hull is built from a list of measured and predicted phases of these elements, in the same method. Most of those were relaxed by a learned potential and then loosely by DFT, which in a few left the potential's cell as it was.", "A label such as Ge1 counts that element's sites, in the structure's order.", "The formation energy is relative to diamond Ge, O₂ molecules and F₂ molecules.", "Our list of phases has no other structure of this formula, so none was compared.", "The gap of a halide in r²SCAN is typically 25 to 35% too narrow, by our tests."], "structure": {"cell": {"a": 8.509, "b": 6.208, "c": 7.698, "beta": 116.32}, "sites": [["Ge", "2a", 0, 0, 0], ["Ge", "2c", 0, 0, 0.5], ["Ge", "4i", 0.4726, 0, 0.1728], ["O", "4g", 0, 0.3064, 0], ["F", "4i", 0.1076, 0, 0.2548], ["F", "4i", 0.2173, 0, 0.9933], ["F", "4i", 0.3032, 0, 0.6531], ["F", "8j", 0.0838, 0.2977, 0.7024]], "relaxed_in": "r²SCAN", "before_relaxation": {"source": "a guess, made by putting other elements into another crystal's structure, and relaxing or resizing it with learned potentials", "space_group": "C2/m", "cell": {"a": 8.508, "b": 6.208, "c": 7.742, "beta": 116.55}, "sites": [["Ge", "2a", 0, 0, 0], ["Ge", "2c", 0, 0, 0.5], ["Ge", "4i", 0.4729, 0, 0.1719], ["O", "4g", 0, 0.3064, 0], ["F", "4i", 0.1095, 0, 0.2537], ["F", "4i", 0.2172, 0, 0.9928], ["F", "4i", 0.301, 0, 0.6545], ["F", "8j", 0.0817, 0.2976, 0.703]]}}, "values": {"formation_energy_eV_per_atom": -2.351, "energy_above_hull_meV_per_atom": 0, "cohesive_energy_eV_per_atom": 4.23, "band_gap_eV": 4.25, "gap_is_direct": false, "least_direct_gap_eV": 4.76, "density_g_per_cm3": 4.67, "volume_Å3_per_atom": 11.39, "magnetic_order": "none", "dimensions_of_bonding": 3, "is_polar": false, "nearest_neighbours_Å": {"Ge–F": 1.76, "Ge–O": 1.88}, "neighbours": {"Ge1 and Ge3": "4 F at 1.76 to 1.99 Å and 2 O at 1.88 to 1.90 Å", "Ge2": "8 F (2 at 2.31, 4 at 2.32 and 2 at 2.44 Å) [GeF₈ cube]", "O": "3 Ge (2 at 1.88 and 1 at 1.90 Å)", "F1 and F4": "2 Ge (1 at 1.76 to 1.77 and 1 at 2.32 to 2.44 Å) (132 to 149° apart)", "F2": "2 Ge at 1.87 and 1.99 Å (140° apart)", "F3": "2 Ge at 1.78 and 2.31 Å (165° apart)"}, "shortest_distances_of_other_pairs_Å": {"Ge–Ge": 2.9}, "lowest_mixture_of_other_formulas": [{"formula": "GeF4", "space_group": "Cmce", "share_of_atoms": 0.469, "formation_energy_eV_per_atom": -2.532, "structure_is_from": "our own calculations"}, {"formula": "Ge3F8", "space_group": "P2_1/c", "share_of_atoms": 0.344, "formation_energy_eV_per_atom": -2.385, "structure_is_from": "the Materials Project"}, {"formula": "GeO2", "space_group": "P4_2/mnm", "share_of_atoms": 0.188, "formation_energy_eV_per_atom": -1.818, "structure_is_from": "the Materials Project"}], "energy_above_that_mixture_meV_per_atom": -3}, "notes_on_the_results": {"notes": ["Through its 2 O and 4 F, Ge1 shares corners with 8 Ge (Ge–O/F–Ge 130 to 140°). Through its 8 F, Ge2 shares corners with 8 Ge. Through its 2 O and 4 F, Ge3 shares an edge with 1 Ge, and corners with 6 Ge (Ge–O/F–Ge 130 to 165°).", "The GeF₄ in the mixture lies 4 meV per atom below a measured form, which is in space group I-43m (COD 1530188).", "The relaxed crystal is itself among the listed phases, one built by analogy with a form of Sn₂OF₅.", "No moments survive from a start with parallel spins.", "The band gap is indirect, from a point near k = (0.04, 0.57, −0.49) to the zone-boundary point k = (0, 0, 0.5). The least direct gap lies at the zone-boundary point k = (0, 0, 0.5). Here k is in the reciprocal axes of the conventional cell."]}, "run_times": {"relaxation_and_ground_state": ["The learned potential PET-MAD, first guess at the structure, which DFT may not use (16 atoms): 17 s on 4 vCPUs (Intel Xeon).", "r²SCAN single point (16 atoms, 63 k-points, spin-polarised): 15 s on 4 vCPUs (AMD EPYC).", "r²SCAN relaxation, 2 runs (16 atoms): 7 s (63 k-points, 8 steps) and 11 s (245 k-points, 2 steps) on 16 vCPUs (AMD EPYC).", "r²SCAN single point with band energies, 2 runs (16 atoms, 63 k-points): 9 s (bands at 122 k-points) and 9 s (bands at 67 k-points) on 16 vCPUs (AMD EPYC).", "r²SCAN single point with band energies (16 atoms, 63 k-points, bands at 34 k-points): 12 s on 4 vCPUs (AMD EPYC).", "Together these used 13 vCPU-minutes."]}}